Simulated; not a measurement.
{"formula": "Rb3Pb2I2Br5", "space_group": "I4/mmm", "property": "relaxed structure and formation energy", "method": {"name": "r²SCAN+rVV10", "program": "dft"}, "notes": ["A learned potential took the relaxation's first steps, and DFT finished it. No distortion of lower symmetry was looked for, except any that an order of spins or orbitals brings, so the crystal may be unstable against one.", "The values with spin–orbit coupling rest on a further run, with no atom moved. All the others leave it out. In our tests on four compounds of Pb, formation energies lay 0.12 eV per atom below measured enthalpies on average without the coupling, and 0.03 below with it.", "The hull is built from a list of measured and predicted phases of these elements, in the same method. Most of those were relaxed by a learned potential and then loosely by DFT, which in a few left the potential's cell as it was.", "Without spin–orbit coupling, which lowers free atoms of Tl, Pb, Bi and Po, the cohesive energy is too high.", "A label such as Rb1 counts that element's sites, in the structure's order.", "The formation energy is relative to bcc Rb, fcc Pb, solid I₂ and solid Br₂.", "Our list of phases has no other structure of this formula, so none was compared.", "Without spin–orbit coupling, the gap in r²SCAN+rVV10 of a halide of Tl or Pb is typically about 10% too narrow.", "With spin–orbit coupling a gap in r²SCAN+rVV10 is usually too narrow, so it needn't be nearer the real one than the gap without."], "values": {"formation_energy_eV_per_atom": -1.404, "energy_above_hull_meV_per_atom": 58, "cohesive_energy_eV_per_atom": 2.99, "band_gap_eV": 2.25, "gap_is_direct": true, "least_direct_gap_eV": 2.25, "density_g_per_cm3": 4.34, "volume_Å3_per_atom": 42.22, "magnetic_order": "none", "formation_energy_with_spin_orbit_eV_per_atom": -1.358, "band_gap_with_spin_orbit_eV": 1.29, "least_direct_gap_with_spin_orbit_eV": 1.29, "dimensions_of_bonding": 3, "is_polar": false, "nearest_neighbours_Å": {"Pb–Br": 2.93, "Pb–I": 3.13, "Rb–I": 3.61, "Rb–Br": 3.75}, "neighbours": {"Rb1": "12 Br (8 at 4.03 and 4 at 4.13 Å) [RbBr₁₂ cuboctahedron]", "Rb2": "5 I (1 at 3.61 and 4 at 4.25 Å) and 4 Br at 3.75 Å", "Pb": "5 Br (4 at 2.93 and 1 at 2.98 Å) and 1 I at 3.13 Å [PbBr₅I octahedron, angles 86 to 94°]", "I": "1 Pb at 3.13 Å and 5 Rb (1 at 3.61 and 4 at 4.25 Å)", "Br1": "2 Pb at 2.98 Å (180° apart) and 4 Rb at 4.13 Å", "Br2": "2 Pb at 2.93 Å (172° apart) and 4 Rb (2 at 3.75 and 2 at 4.03 Å)"}, "lowest_mixture_of_other_formulas": [{"formula": "Rb4PbBr6", "space_group": "R-3c", "share_of_atoms": 0.436, "formation_energy_eV_per_atom": -1.75, "structure_is_from": "the Materials Project"}, {"formula": "RbPb2Br5", "space_group": "I4/mcm", "share_of_atoms": 0.286, "formation_energy_eV_per_atom": -1.324, "structure_is_from": "the Materials Project"}, {"formula": "RbPbI3", "space_group": "Pnma", "share_of_atoms": 0.278, "formation_energy_eV_per_atom": -1.152, "structure_is_from": "the Materials Project"}], "energy_above_that_mixture_meV_per_atom": 58}, "structure": {"cell": {"a": 5.842, "c": 29.692}, "sites": [["Rb", "2a", 0, 0, 0], ["Rb", "4e", 0, 0, 0.1727], ["Pb", "4e", 0, 0, 0.3996], ["I", "4e", 0, 0, 0.2943], ["Br", "2b", 0, 0, 0.5], ["Br", "8g", 0, 0.5, 0.0935]], "relaxed_in": "r²SCAN+rVV10", "before_relaxation": {"source": "a calculated one from the Alexandria database", "space_group": "I4/mmm", "cell": {"a": 5.967, "c": 30.394}, "sites": [["Rb", "2a", 0, 0, 0], ["Rb", "4e", 0, 0, 0.1748], ["Pb", "4e", 0, 0, 0.4], ["I", "4e", 0, 0, 0.2961], ["Br", "2b", 0, 0, 0.5], ["Br", "8g", 0, 0.5, 0.0956]]}}, "notes_on_the_results": {"notes": ["Through its 1 I and 5 Br, Pb shares corners with 5 Pb (Pb–Br–Pb 172 to 180°). That count leaves out Rb.", "No moments survive from a start with parallel spins.", "The band gap is direct, at the zone-boundary point k = (0.5, 0.5, 0). Here k is in the reciprocal axes of the conventional cell."], "on_the_method": {"known_error": "On compounds with a large volume per atom in our tests, it missed measured formation enthalpies by 0.06 eV per atom and volumes by 1.7% on average. Its competing phases and elements may have used any of our builds. Put on one zero, their energies agreed within 0.13 meV per atom in nine of ten, but about one magnetic run in fifty ended in another state."}}, "run_times": {"relaxation_and_ground_state": ["The learned potential PET-MAD, first guess at the structure, which DFT may not use (12 atoms): 15 s on 4 vCPUs (AMD EPYC).", "r²SCAN+rVV10 single point, 2 runs (12 atoms, 25 k-points): 16 s and 27 s (spin-polarised) on 4 vCPUs (Intel Xeon).", "r²SCAN+rVV10 relaxation (12 atoms, 25 k-points, 7 steps): 35 s on 4 vCPUs (Intel Xeon).", "r²SCAN+rVV10 relaxation (12 atoms, 100 k-points, 2 steps): 14 s on 16 vCPUs (Intel Xeon).", "r²SCAN+rVV10 single point with band energies (12 atoms, 25 k-points, bands at 26 k-points): 11 s on 16 vCPUs (Intel Xeon).", "r²SCAN+rVV10 single point with band energies (12 atoms, 25 k-points, bands at 8 k-points): 18 s on 4 vCPUs (Intel Xeon).", "r²SCAN+rVV10+SOC single point with band energies, 2 runs (12 atoms, 25 k-points): 17 s (bands at 7 k-points) and 19 s (with a search for the band edges over many further k-points) on 16 vCPUs (Intel Xeon).", "Together these used 24 vCPU-minutes."]}}